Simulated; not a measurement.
{"formula": "CsTlTcF6", "space_group": "P4_2nm", "property": "electric field gradients and quadrupole couplings", "method": {"name": "r²SCAN", "program": "dft", "known_error": "In our tests on 74 crystals, none a known magnet or with a U, 83 quadrupole couplings lay typically 10% from the measured ones, but small ones can be far off, and in four salts with nearly degenerate d orbitals Fe's Mössbauer splittings were mostly 1.6 to 3 times too large."}, "notes": ["The gradients are for atoms at rest. Vzz is the tensor's principal value of largest size. A coupling is the size of eQVzz/h, for the isotope's tabulated quadrupole moment Q (Stone, IAEA, INDC(NDS)-0833, 2021). A site's number counts its element's sites in the structure's order.", "Spin–orbit coupling is left out, which can move the gradients at and beside Tl. In our tests it moved some heavy elements' by next to nothing, and Bi's in Bi₂Se₃ by over half.", "We haven't compared a gradient at Tl with measurement, so the known error doesn't cover it.", "The gradients are those of the magnetic state, whose order, uneven filling of the orbitals or slight distortion can give a site a gradient or an asymmetry that the structure's symmetry forbids. Where it makes a site's atoms differ, the largest is given. An NQR line leaves out the hyperfine field of that order, which would split it.", "The remaining notes are on the crystal's structure and ground state.", "r²SCAN can choose the wrong magnetic order, or give one to a crystal that really has none."], "caution": "Some of these results are doubtful; see the notes after them.", "structure": {"cell": {"a": 5.761, "c": 12.02}, "sites": [["Cs", "2a", 0, 0, 0], ["Tl", "2a", 0, 0, 0.3252], ["Tc", "2a", 0, 0, 0.667], ["F", "4c", 0.1602, 0.1602, 0.5477], ["F", "4c", 0.1699, 0.1699, 0.7818], ["F", "4c", 0.2611, 0.2611, 0.1713]], "relaxed_in": "r²SCAN", "starting_structure": "a calculated one from the Alexandria database"}, "values": {"sites": {"Cs": {"Vzz_1e21_V_per_m2": 5.33, "asymmetry": 0.42, "Vzz_axis": "at right angles to c", "isotope": "133Cs", "quadrupole_coupling_size_MHz": 0.442, "highest_NQR_line_MHz": 0.093}, "Tl": {"Vzz_1e21_V_per_m2": 3.43, "asymmetry": 0.98}, "Tc": {"Vzz_1e21_V_per_m2": 1.24, "asymmetry": 0.39, "isotope": "99Tc", "quadrupole_coupling_size_MHz": 3.86, "highest_NQR_line_MHz": 0.635}, "F1": {"Vzz_1e21_V_per_m2": 10.4, "asymmetry": 0.04}, "F2": {"Vzz_1e21_V_per_m2": 10.7, "asymmetry": 0.13}, "F3": {"Vzz_1e21_V_per_m2": 11.1, "asymmetry": 0.12}}}, "ground_state": {"method": "r²SCAN", "program": "dft", "energy_above_hull_meV_per_atom": 59, "magnetic_order": "ferromagnetic", "kind_of_order_is_decided_in_this_method": false}, "notes_on_the_results": {"notes": ["Where the asymmetry is near 1, Vzz's sign and axis say little.", "The remaining notes are on the crystal's structure and ground state.", "The magnetic order is undecided, since the lowest states are too close to rank with confidence.", "The gap depends on the order: in r²SCAN and on the same k-points, another state, with opposed spins and no net moment, has a gap that is 0.05 eV wider.", "Without a U, the gap in r²SCAN of a compound with moments on an open d shell can be several times too narrow."]}, "run_times": {"this_property": ["r²SCAN single point with electric field gradients (18 atoms, 100 k-points, spin-polarised): 14 s on 16 vCPUs (AMD EPYC)."]}}